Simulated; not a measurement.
{"formula": "La2GaAs", "space_group": "Cmcm", "property": "Bader charges", "method": {"name": "r²SCAN+rVV10, with Bader's analysis of the density", "program": "our DFT code", "known_error": "In our tests on over 100 crystals, our DFT code's and VASP's mean charges of an element differed by 0.01 e in the median, and by about 0.3 e at most, in perchlorates, where our DFT code's match a calculation with all the electrons."}, "notes": ["Sites are numbered by element in the order of the structure's list, and are given only where an element's atoms differ by 0.05 e or more.", "A Bader charge is not an oxidation state: in a salt it's usually smaller, and in an alloy it also counts how the atoms share the space.", "Our own script averages the atoms' charges, and gives any maximum of the density on a bond between two like atoms of a non-metal or metalloid to those atoms.", "Electrons between the atoms, as in an electride, count as an atom's unless the density has a maximum there."], "values": {"mean_charges_e": {"La": 1.51, "Ga": -1.25, "As": -1.77}, "charges_of_unlike_sites_e": {"La1": 1.41, "La2": 1.61}, "mean_basin_volumes_Å3": {"La": 25.1, "Ga": 30.6, "As": 36.5}}, "structure": {"cell": {"a": 4.446, "b": 24.621, "c": 4.284}, "sites": [["La", "4c", 0, 0.0659, 0.25], ["La", "4c", 0, 0.3117, 0.25], ["Ga", "4c", 0, 0.4681, 0.25], ["As", "4c", 0, 0.1886, 0.25]], "relaxed_in": "r²SCAN+rVV10", "starting_structure": "a calculated one from the Alexandria database"}, "ground_state": {"method": "r²SCAN+rVV10", "program": "our DFT code", "energy_above_hull_meV_per_atom": 24, "magnetic_order": "none"}, "run_times": {"this_property": ["Our DFT code, r²SCAN+rVV10 single point with Bader charges (8 atoms, 384 k-points): 16 s on 16 vCPUs (AMD EPYC)."]}}